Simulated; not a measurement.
{"formula": "Sc4Rh3Au", "space_group": "Pmmm", "property": "relaxed structure and formation energy", "method": {"name": "r²SCAN", "program": "dft", "known_error": "On alloys and other crystals with few anions or none in our tests, it missed measured formation enthalpies by 0.05 eV per atom and volumes by 1.5% on average. Its competing phases and elements may have used any of our builds. Put on one zero, their energies agreed within 0.13 meV per atom in nine of ten, but about one magnetic run in fifty ended in another state."}, "notes": ["A learned potential took the relaxation's first steps, and DFT finished it. No distortion of lower symmetry was looked for, except any that an order of spins or orbitals brings, so the crystal may be unstable against one.", "The values with spin–orbit coupling rest on a further run, with no atom moved. All the others leave it out.", "The hull is built from a list of measured and predicted phases of these elements, in the same method. Most of those were relaxed by a learned potential and then loosely by DFT, which in a few left the potential's cell as it was.", "In our tests the cohesive energies of 22 transition metals missed by 0.4 eV per atom on average, and a compound carries its elements' errors in proportion.", "The states at the Fermi level are averaged over about 0.1 eV.", "A label such as Sc1 counts that element's sites, in the structure's order.", "The formation energy is relative to hcp Sc (ferromagnetic in r²SCAN, unlike the real metal; the moments lower that metal by about 40 meV per Sc atom), fcc Rh and fcc Au."], "caution": "Some of these results are doubtful; see the notes after them.", "values": {"formation_energy_eV_per_atom": -0.98, "energy_above_hull_meV_per_atom": 41, "cohesive_energy_eV_per_atom": 5.46, "band_gap_eV": 0.0, "states_at_fermi_level_per_eV_per_atom": 0.49, "unenhanced_sommerfeld_coefficient_mJ_per_K2_per_mol_of_atoms": 1.15, "density_g_per_cm3": 8.23, "volume_Å3_per_atom": 17.28, "magnetic_order": "none", "formation_energy_with_spin_orbit_eV_per_atom": -0.986, "band_gap_with_spin_orbit_eV": 0.0, "states_at_fermi_level_with_spin_orbit_per_eV_per_atom": 0.49, "dimensions_of_bonding": 3, "is_polar": false, "nearest_neighbours_Å": {"Sc–Rh": 2.74, "Sc–Au": 2.83}, "neighbours": {"Sc1": "8 Rh (4 at 2.79 and 4 at 2.83 Å) and 6 Sc (2 at 3.21 and 4 at 3.22 Å)", "Sc2": "4 Au at 2.83 Å, 4 Rh at 2.83 Å and 6 Sc (2 at 3.21 and 4 at 3.35 Å)", "Sc3": "6 Rh (2 at 2.74 and 4 at 2.83 Å), 2 Au at 2.89 Å and 6 Sc (2 at 3.21, 2 at 3.22 and 2 at 3.35 Å)", "Rh1": "8 Sc (4 at 2.74 and 4 at 2.83 Å) and 6 Rh (2 at 3.21 and 4 at 3.26 Å)", "Rh2": "8 Sc (2 at 2.79 and 6 at 2.83 Å), 4 Rh (2 at 3.21 and 2 at 3.26 Å) and 2 Au at 3.30 Å", "Au": "8 Sc (4 at 2.83 and 4 at 2.89 Å), 2 Au at 3.21 Å and 4 Rh at 3.30 Å"}, "lowest_mixture_of_other_formulas": [{"formula": "ScRh", "space_group": "Pm-3m", "share_of_atoms": 0.75, "formation_energy_eV_per_atom": -1.075, "structure_is_from": "the Materials Project"}, {"formula": "ScAu", "space_group": "Cmcm", "share_of_atoms": 0.25, "formation_energy_eV_per_atom": -0.86, "structure_is_by_analogy": true}], "energy_above_that_mixture_meV_per_atom": 41}, "structure": {"cell": {"a": 3.212, "b": 4.658, "c": 9.24}, "sites": [["Sc", "1a", 0, 0, 0], ["Sc", "1c", 0, 0, 0.5], ["Sc", "2r", 0, 0.5, 0.2399], ["Rh", "1f", 0.5, 0.5, 0], ["Rh", "2s", 0.5, 0, 0.2475], ["Au", "1h", 0.5, 0.5, 0.5]], "relaxed_in": "r²SCAN", "before_relaxation": {"source": "a calculated one from the Alexandria database", "space_group": "Pmmm", "cell": {"a": 3.243, "b": 4.671, "c": 9.282}, "sites": [["Sc", "1a", 0, 0, 0], ["Sc", "1c", 0, 0, 0.5], ["Sc", "2r", 0, 0.5, 0.24], ["Rh", "1f", 0.5, 0.5, 0], ["Rh", "2s", 0.5, 0, 0.2473], ["Au", "1h", 0.5, 0.5, 0.5]]}}, "notes_on_the_results": {"notes": ["Another structure of this formula, one built by analogy with a form of Sc₄Rh₃Cu, in space group P4/mmm, lies 26 meV per atom below the crystal. That structure has a formation energy of −1.006 eV per atom and 17.3 Å³ per atom, and is listed with 8 atoms in its primitive cell. On its own mesh of k-points, that structure's gap is zero in r²SCAN.", "The ScAu in the mixture lies 5 meV per atom below a measured form, which is in space group Pm-3m (COD 1510291).", "No lower state came from starting with parallel or opposed spins."]}, "run_times": {"relaxation_and_ground_state": ["The learned potential PET-MAD, first guess at the structure, which DFT may not use (8 atoms): 15 s on 4 vCPUs (AMD EPYC).", "r²SCAN single point, 11 runs (8 atoms): from 11 s (224 k-points, light settings) to 38 s (240 k-points, spin-polarised, light settings) on 4 vCPUs (Intel Xeon), summing to 3.8 min.", "r²SCAN single point, 4 runs (16 atoms, spin-polarised, light settings): from 12 s to 26 s (both of those: 120 k-points) on 16 vCPUs (Intel Xeon), summing to 65 s.", "r²SCAN relaxation, 2 runs (8 atoms): 10 s (616 k-points, 4 steps) and 13 s (270 k-points, 5 steps) on 16 vCPUs (Intel Xeon).", "r²SCAN single point with band energies (8 atoms, 324 k-points, bands at 269 k-points): 12 s on 16 vCPUs (Intel Xeon).", "r²SCAN single point with density of states (8 atoms, 180 k-points, 1,440-point k-mesh for the density of states): 10 s on 16 vCPUs (Intel Xeon).", "r²SCAN+SOC single point with density of states (8 atoms, 180 k-points, 1,440-point k-mesh for the density of states): 39 s on 16 vCPUs (Intel Xeon).", "Together these used 56 vCPU-minutes."]}}